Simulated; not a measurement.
{"what": "The passage of one S atom through graphene with a divacancy whose 4 rim atoms each carry one H.", "series": ["Non-metal atoms through graphene with a divacancy whose 4 rim atoms each carry one H (the atom changes)", "S atoms through openings in graphene (the opening changes)"], "method": "Plane-wave PAW DFT in VASP 6.6.1, with Gaussian smearing of 0.05 eV, and a correction of the energy for the cell's dipole. Structures, and every value that names no other method, are from r²SCAN+rVV10 on a shifted 2×2 k-mesh, at its own lattice constant. Structures, paths and vibrations are on quicker settings (450 eV, coarser grids and softer datasets), and the values under energies are single points at 500 eV. At each minimum and top the next lower total moment was tried too. So was the next higher, if the free guest and the empty sheet have that much, if moments were opposed, or if the gap for turning a spin was under 1.2 eV. Where a low-lying state had two or more unpaired electrons on separate atoms, one start with those opposed was tried as well. The values of HSE06+D3(BJ), rev-vdW-DF2, RPBE+D3(0) are single points at those structures, from r²SCAN+rVV10's lowest spin state and any of another total within 0.4 eV, and not their own minima or saddles. D3 is added by the library dftd3, with no three-body term. Each value under energies includes the change that r²SCAN+rVV10 gave on a shifted 4×4 k-mesh. The periodic cell is neutral, with one guest, and the sheet free-standing, with no substrate or field. Spin is collinear, with no spin–orbit coupling. Energies are static, with no zero-point or thermal terms, except where they say so.", "search": "The learned potential PET-MAD-S 1.6 proposed the structures: it dropped the atom on up to ten spots of each face (or of one, where they're alike) and put it at 16 random places in the sheet, all within 2.5 Å of the defect's middle, and relaxed 4 ways through, of which 1 had its minima relaxed in DFT. The minima and tops given here were then relaxed in r²SCAN+rVV10, with every atom free and the cell fixed, by our own optimiser. A hop's images were roughly relaxed across it, each with a spring to its proposed place, and its saddle was then converged with no spring. A saddle's order was tested only in the guest's own vibrations. The atom was also dropped into the widest channel in r²SCAN+rVV10 itself, and straight over the potential's best landing if that lay within the sheet and no other drop had reached it. The path is the lowest over all those hops, which may be joined through copies by symmetry. Hops that looked far lower than the highest weren't climbed. No path was tried on which the atom stays behind in place of one of the sheet's, or carries one away, so a lower route may exist.", "lab_check": "This kind missed its only measured barrier: r²SCAN+rVV10 gives 4.2 eV for H through flat graphene, four times the 1.0 eV that one lab infers for it (Sun et al., arXiv:1912.09220), perhaps of another process. H's binding to graphene is within 3% of a value inferred from its lifetime on graphite, and Si's bond in graphene's vacancy within 4% of its imaged length. Six of seven observed sites or moments are right. The exception is H on h-BN, which is seen on B in a thin film, and here rests unbonded. Nothing is checked for the chalcogenides, or for a barrier at a defect.", "known_errors": "The search can miss a lower path or minimum. Two random cases that were searched again, harder and from another seed, gave the same within 1 meV, which is too few to say how often. The cell's size is still untested for atoms. The other functionals are at the main one's lattice constant, so part of their spread is strain. In graphene and h-BN, RPBE gains about 0.8 eV for each Å by which the sheet's bonds lengthen in all, which can be most of a low barrier, and rev-vdW-DF2 a third of that. ", "definitions": "A minimum counts if the guest has pulled none of the sheet's atoms from its place and lies within 3.3 Å of the defect's axis, or else only where no other was found. A landing is the lowest such one that an atom dropped from that side relaxed into, which can lie within the sheet, or any lower one on the paths at over 0.5 Å from the middle on that side, if the way from there has the same top. A barrier is the path's top over that landing, so it leaves out the energy to get away again afterwards. The binding energy is the free atom's and the empty sheet's, less that of the deepest minimum that counts, which needn't lie on the path. A height is over the sheet's middle plane, as that lies about the atom. ", "empty_sheet": {"cell": "C70H4", "lattice_constant_A": 2.456, "faces_are_alike": true, "widest_straight_channel_radius_to_the_nuclei_A": 1.35, "buckling_A": 1.18, "cell_moment_muB": 0, "about": "It was relaxed from the lowest form that an earlier search, in our DFT code, had found from starts near the plain cut. One whose atoms have hopped to other sites could be lower.", "largest_move_as_the_opening_relaxed_A": 1.49}, "free_atom_moment_muB": {"r²SCAN+rVV10": 2.0, "HSE06+D3(BJ)": 2.0, "rev-vdW-DF2": 2.0, "RPBE+D3(0)": 2.0}, "outcome": "A trap lies on the path, out of which the atom has to climb about 2.5 eV in r²SCAN+rVV10, more than the barrier from above. In r²SCAN+rVV10 the top lies 0.2 eV over the free atom, so a landed atom leaves the sheet more easily than it passes, unless leaving has as high a barrier, which wasn't calculated. In r²SCAN+rVV10 the cell's moment is 0 μB at the upper landing and 2 at the top, so the barrier assumes that the spin changes freely on the way.", "energies": {"barrier_from_above_eV": {"r²SCAN+rVV10": 1.94, "HSE06+D3(BJ)": 1.95, "rev-vdW-DF2": 1.98, "RPBE+D3(0)": 2.2}, "binding_energy_eV": {"r²SCAN+rVV10": 1.7, "HSE06+D3(BJ)": 1.74, "rev-vdW-DF2": 1.9, "RPBE+D3(0)": 1.71}, "top_over_the_free_atom_eV": {"r²SCAN+rVV10": 0.24, "HSE06+D3(BJ)": 0.21, "rev-vdW-DF2": 0.08, "RPBE+D3(0)": 0.49}, "deepest_minimum_over_an_adatom_on_the_perfect_sheet_eV": {"r²SCAN+rVV10": -1.14, "HSE06+D3(BJ)": -1.21, "rev-vdW-DF2": -1.06, "RPBE+D3(0)": -1.1}, "top_over_an_adatom_on_the_perfect_sheet_eV": {"r²SCAN+rVV10": 0.81, "HSE06+D3(BJ)": 0.74, "rev-vdW-DF2": 0.92, "RPBE+D3(0)": 1.1}}, "agreement": {"barrier_from_above": "The 4 functionals span 0.26 eV (13% of r²SCAN+rVV10's value), and agree on the sign.", "binding_energy": "The 4 functionals span 0.20 eV (12% of r²SCAN+rVV10's value), and agree on the sign.", "top_over_the_free_atom": "The 4 functionals span 0.41 eV (171% of r²SCAN+rVV10's value), and agree on the sign."}, "the_guest's_vibrations_per_cm": {"about": "Harmonic, and negative where imaginary. The sheet is held still, so the top's lowest, which is taken as the one along the path, can be real. Those under about 100, or 200 for H, are within the noise.", "at_the_landing_from_above": [201, 235, 405], "at_the_top": [-82, 462, 540]}, "what_zero_point_energy_would_add_to_the_barrier_eV": 0.01, "landing_from_above": {"height_A": 2.04, "nearest_neighbours_A": {"C": [1.84, 1.88]}, "moment_in_the_guest's_paw_sphere_muB": 0.0, "guest_bader_charge_e": -0.07, "largest_move_of_a_sheet_atom_A": 0.36, "cell_moment_muB": 0}, "top_of_the_path": {"height_A": 0.0, "nearest_neighbours_A": {"C": [1.79, 1.79]}, "moment_in_the_guest's_paw_sphere_muB": 0.06, "guest_bader_charge_e": 0.08, "largest_move_of_a_sheet_atom_A": 1.28, "cell_moment_muB": {"r²SCAN+rVV10": 2.0, "HSE06+D3(BJ)": 2.0, "rev-vdW-DF2": 1.28, "RPBE+D3(0)": 1.83}, "energy_of_deforming_the_sheet_alone_eV": 4.4}, "lower_minimum_with_an_atom_of_the_sheet_out_of_its_place": {"under_the_deepest_that_counts_on_the_quicker_settings_eV": 0.54, "height_A": 1.88, "from_the_axis_A": 1.04, "nearest_neighbours_A": {"H": [1.34], "C": [1.77]}, "sheet_bonds_opened": ["C–H from 1.08 to 2.30 Å"]}, "path": {"about": "From above to below, in r²SCAN+rVV10 on the quicker settings and the coarser mesh. Energies count from the landing from above, and the images' include the smearing's entropy. Images are only roughly relaxed, on springs, and can lie a few per cent over a saddle. Of two humps in a hop that mirror each other only one was climbed.", "steps": [{"minimum_eV": 0.0, "height_A": 2.04, "nearest_neighbours_A": {"C": [1.84, 1.88]}}, {"hop": "it gave no reliable top, but its images lie well under the highest hop's", "highest_image_eV": 1.35}, {"minimum_eV": -0.54, "height_A": 1.88, "nearest_neighbours_A": {"H": [1.34], "C": [1.77]}}, {"hop": "it gave no reliable top, but its images lie well under the highest hop's", "highest_image_eV": 1.22}, {"minimum_eV": 0.51, "height_A": 1.38, "nearest_neighbours_A": {"C": [1.82, 1.87]}}, {"hop": "climbed", "top_eV": 1.91, "images_height_A": [1.38, 1.08, 0.58, -0.0, -0.58, -1.11, -1.38], "images_eV": [0.51, 0.87, 1.55, 1.91, 1.55, 0.86, 0.51], "images_cell_moment_muB": [2.0, 2.0, 2.0, 2.0, 2.0, 2.0, 2.0]}, {"minimum_eV": 0.51, "height_A": -1.38, "nearest_neighbours_A": {"C": [1.82, 1.87]}}, {"hop": "it gave no reliable top, but its images lie well under the highest hop's", "highest_image_eV": 1.22}, {"minimum_eV": -0.54, "height_A": -1.88, "nearest_neighbours_A": {"H": [1.34], "C": [1.77]}}, {"hop": "climbed", "top_eV": 1.37, "images_height_A": [-1.88, -2.06, -2.11, -2.16, -2.02, -1.94, -2.04], "images_eV": [-0.54, -0.33, 1.37, 0.78, 0.54, 0.13, 0.0], "images_cell_moment_muB": [0.0, 0.0, 0.0, 0.0, 0.0, 0.0, 0.0]}, {"minimum_eV": 0.0, "height_A": -2.04, "nearest_neighbours_A": {"C": [1.84, 1.88]}}], "crosses_this_far_from_the_axis_A": 0.5}, "structures": {"about": "Cartesian positions in Å, from r²SCAN+rVV10, of the guest and then of 24 of the sheet's atoms about its way.", "cell": [[14.737, 0.0, 0.0], [-7.368, 12.762, 0.0], [0.0, 0.0, 14.0]], "empty": ["C -1.83 2.49 0.25", "C -0.62 1.86 0.59", "C 1.84 -3.91 -0.17", "C 0.62 -1.86 -0.59", "C 1.83 -2.49 -0.25", "C 1.92 0.40 0.59", "C 3.07 -0.34 0.25", "C 0.61 2.52 0.53", "C 1.87 1.79 0.53", "C 0.62 3.92 0.31", "C 3.05 -1.76 0.00", "C 4.30 0.36 0.17", "C 3.08 2.50 0.31", "C -3.08 -2.50 -0.31", "C -3.07 0.34 -0.25", "C -1.92 -0.40 -0.59", "C -3.05 1.76 0.00", "C -0.62 -3.92 -0.31", "C -1.87 -1.79 -0.53", "C -0.61 -2.52 -0.53", "H -1.03 0.14 -0.87", "H -0.64 0.82 0.87", "H 1.03 -0.14 0.87", "H 0.64 -0.82 -0.87"], "landing_from_above": ["S 2.08 1.12 2.60", "C -1.83 2.49 0.21", "C -0.62 1.87 0.59", "C 1.84 -3.90 -0.16", "C 0.62 -1.85 -0.54", "C 1.82 -2.48 -0.22", "C 1.94 0.34 0.94", "C 3.10 -0.37 0.37", "C 0.59 2.53 0.58", "C 1.87 1.83 0.87", "C 0.62 3.92 0.31", "C 3.05 -1.75 0.03", "C 4.31 0.34 0.28", "C 3.11 2.51 0.45", "C -3.08 -2.50 -0.33", "C -3.07 0.34 -0.27", "C -1.92 -0.40 -0.59", "C -3.05 1.76 -0.04", "C -0.62 -3.92 -0.32", "C -1.87 -1.79 -0.53", "C -0.61 -2.51 -0.52", "H -1.03 0.15 -0.86", "H -0.65 0.84 0.92", "H 0.99 -0.17 0.90", "H 0.65 -0.80 -0.81"], "top_of_the_path": ["S 0.40 -0.23 0.00", "C -1.85 2.50 0.27", "C -0.68 1.93 0.80", "C 1.85 -3.90 -0.26", "C 0.66 -1.80 -0.82", "C 1.87 -2.50 -0.28", "C 1.89 0.33 0.82", "C 3.10 -0.37 0.28", "C 0.60 2.54 0.67", "C 1.85 1.84 0.69", "C 0.61 3.93 0.36", "C 3.06 -1.76 0.00", "C 4.30 0.35 0.26", "C 3.06 2.50 0.46", "C -3.10 -2.50 -0.36", "C -3.09 0.35 -0.27", "C -2.01 -0.38 -0.80", "C -3.06 1.77 0.00", "C -0.64 -3.90 -0.46", "C -1.90 -1.80 -0.68", "C -0.67 -2.52 -0.69", "H -1.27 0.19 -1.34", "H -0.80 1.00 1.34", "H 1.80 0.04 1.88", "H 0.86 -1.58 -1.88"]}, "run_times": ["r²SCAN+rVV10 relaxations of the perfect sheet's unit in VASP, at eight lattice constants (2 atoms): 292 s on 8 vCPUs (AMD EPYC).", "r²SCAN+rVV10 relaxation in VASP, with any trials of other spin states, 10 runs (74 to 75 atoms): 1,056 to 14,316 s each on 16 vCPUs (AMD EPYC, Intel Xeon).", "a search for resting places and paths, by the learned potential PET-MAD-S 1.6 (75 atoms): 2,245 s on 8 vCPUs (AMD EPYC).", "r²SCAN+rVV10 relaxation of one image across its path, in VASP, 34 runs (75 atoms): 1,054 to 12,918 s each on 16 vCPUs (AMD EPYC, Intel Xeon).", "r²SCAN+rVV10 search for a saddle in VASP, which didn't settle, 3 runs (75 atoms): 3,234 to 26,067 s each on 16 vCPUs (AMD EPYC).", "r²SCAN+rVV10 search for the lowest crossing of two spin states, in VASP (75 atoms): 18,301 s on 16 vCPUs (AMD EPYC).", "r²SCAN+rVV10 search for a saddle in VASP, with the guest's vibrations and any trials of other spin states there, 2 runs (75 atoms): 3,663 to 6,114 s each on 16 vCPUs (AMD EPYC).", "single points in VASP, with any trials of other spin states, by r²SCAN+rVV10, rev-vdW-DF2, RPBE+D3(0), 3 runs (74 to 75 atoms): 3,609 to 17,339 s each on 16 vCPUs (AMD EPYC).", "single points in VASP, with any trials of other spin states, by r²SCAN+rVV10, HSE06+D3(BJ), 3 runs (74 to 75 atoms): 1,882 to 13,763 s each on 32 vCPUs (AMD EPYC, Intel Xeon).", "single points in VASP, with any trials of other spin states, by r²SCAN+rVV10 (74 atoms): 3,200 s on 16 vCPUs (AMD EPYC).", "the guest's vibrations by finite differences, in r²SCAN+rVV10, in VASP (75 atoms): 973 s on 16 vCPUs (AMD EPYC).", "single points in VASP, with any trials of other spin states, by r²SCAN+rVV10, rev-vdW-DF2, RPBE+D3(0) (1 atoms): 603 s on 8 vCPUs (AMD EPYC).", "single points in VASP, with any trials of other spin states, by r²SCAN+rVV10, HSE06+D3(BJ) (1 atoms): 312 s on 8 vCPUs (AMD EPYC).", "single points in VASP, with any trials of other spin states, by r²SCAN+rVV10 (1 atoms): 139 s on 8 vCPUs (AMD EPYC)."]}